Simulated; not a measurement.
{"formula": "Ba2SnAsP", "space_group": "P2_1/m", "property": "electric field gradients and quadrupole couplings", "method": {"name": "r²SCAN+rVV10", "program": "dft", "known_error": "In our tests on 74 crystals, 83 quadrupole couplings of various elements lay typically 10% from the measured ones, and within 25% four times in five, though small ones can be far off."}, "notes": ["The gradients are for atoms at rest. Vzz is the tensor's principal value of largest size. A coupling is the size of eQVzz/h, for the isotope's tabulated quadrupole moment Q (Stone, IAEA, INDC(NDS)-0833, 2021). A site's number counts its element's sites in the structure's order.", "Spin–orbit coupling is left out, which can move the gradients at and beside Sn. In our tests it moved some heavy elements' by next to nothing, and Bi's in Bi₂Se₃ by over half."], "caution": "Some of these results are doubtful; see the notes after them.", "values": {"sites": {"Ba1": {"Vzz_1e21_V_per_m2": 3.11, "asymmetry": 0.62, "isotope": "137Ba", "quadrupole_coupling_size_MHz": 17.8, "highest_NQR_line_MHz": 9.43}, "Ba2": {"Vzz_1e21_V_per_m2": -2.15, "asymmetry": 0.82, "isotope": "137Ba", "quadrupole_coupling_size_MHz": 12.3, "highest_NQR_line_MHz": 6.78}, "Sn": {"Vzz_1e21_V_per_m2": -14.8, "asymmetry": 0.4}, "As": {"Vzz_1e21_V_per_m2": 19.2, "asymmetry": 0.25, "Vzz_axis": "towards a neighbouring Sn", "isotope": "75As", "quadrupole_coupling_size_MHz": 145, "highest_NQR_line_MHz": 73.1}, "P": {"Vzz_1e21_V_per_m2": -7.4, "asymmetry": 0.84}}}, "structure": {"cell": {"a": 8.172, "b": 4.333, "c": 9.141, "beta": 89.96}, "sites": [["Ba", "2e", 0.2142, 0.25, 0.4702], ["Ba", "2e", 0.2402, 0.25, 0.9947], ["Sn", "2e", 0.5792, 0.25, 0.3086], ["As", "2e", 0.8973, 0.25, 0.2513], ["P", "2e", 0.5718, 0.25, 0.8017]], "relaxed_in": "r²SCAN+rVV10", "starting_structure": "a calculated one from the Alexandria database"}, "ground_state": {"method": "r²SCAN+rVV10", "program": "dft", "energy_above_hull_meV_per_atom": 92, "magnetic_order": "none"}, "notes_on_the_results": {"notes": ["By Löwdin's projections, As's p orbital along the axis of Vzz holds 1.09 electrons, and the two across it 1.41 each on average. These counts move charge from anions to cations, so they compare only between sites with like neighbours, and to about 0.03 electron. In our tests such counts followed large changes of a gradient, but not always those of about 10%.", "Where the asymmetry is near 1, Vzz's sign and axis say little.", "The remaining notes are on the crystal's structure and ground state.", "The crystal's relaxation moved far from the starting structure.", "In r²SCAN+rVV10, a gap as narrow as this crystal's is often half the real one, or less."]}, "run_times": {"this_property": ["r²SCAN+rVV10 single point with electric field gradients (10 atoms, 126 k-points): 10 s on 16 vCPUs (AMD EPYC).", "r²SCAN+rVV10 single point (10 atoms, 126 k-points): 11 s on 16 vCPUs (AMD EPYC).", "Together these used 5.6 vCPU-minutes."]}}